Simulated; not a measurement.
{"formula": "V4CuAlC2", "space_group": "P-6m2", "property": "Bader charges", "method": {"name": "r²SCAN, with Bader's analysis of the density", "program": "our DFT code", "known_error": "In our tests on over 100 crystals, our DFT code's and VASP's mean charges of an element differed by 0.01 e in the median, and by about 0.3 e at most, in perchlorates, where our DFT code's match a calculation with all the electrons."}, "notes": ["Sites are numbered by element in the order of the structure's list, and are given only where an element's atoms differ by 0.05 e or more.", "A Bader charge is not an oxidation state: in a salt it's usually smaller, and in an alloy it also counts how the atoms share the space.", "Our own script averages the atoms' charges, and gives any maximum of the density on a bond between two like atoms of a non-metal or metalloid to those atoms.", "Electrons between the atoms, as in an electride, count as an atom's unless the density has a maximum there."], "structure": {"cell": {"a": 2.88, "c": 12.888}, "sites": [["V", "2g", 0, 0, 0.332], ["V", "2h", "1/3", "2/3", 0.1593], ["Cu", "1a", 0, 0, 0], ["Al", "1d", "1/3", "2/3", 0.5], ["C", "2i", "2/3", "1/3", 0.2444]], "relaxed_in": "r²SCAN", "starting_structure": "a calculated one from the Open Quantum Materials Database"}, "values": {"mean_charges_e": {"V": 1.14, "Cu": -0.67, "Al": -0.32, "C": -1.78}, "charges_of_unlike_sites_e": {"V1": 1.04, "V2": 1.24}, "mean_basin_volumes_Å3": {"V": 9.8, "Cu": 16.2, "Al": 16.7, "C": 10.3}}, "ground_state": {"method": "r²SCAN", "program": "our DFT code", "energy_above_hull_meV_per_atom": 86, "magnetic_order": "none"}, "run_times": {"this_property": ["Our DFT code, r²SCAN single point with Bader charges (8 atoms, 1,156 k-points): 16 s on 4 vCPUs (AMD EPYC)."]}}